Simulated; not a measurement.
{"formula": "BaCe2ZnP4", "space_group": "Cmcm", "property": "band gap", "method": {"name": "HSE06, without phonons or spin–orbit coupling, but for the values that name the coupling", "program": "dft", "known_error": "In our three tests on gaps that end in an empty f level, HSE06 without spin–orbit coupling lay 0 to 1.1 eV above the measured optical gap."}, "notes": ["HSE06's band edges were sought on its k-mesh, at points where the ground state's bands lie at or near their edges, and where its own levels pointed to a narrower gap. So a place that symmetry doesn't fix is usually taken from those bands, and is only rough.", "Coordinates of k are in the reciprocal axes of the conventional cell.", "The remaining notes are on the crystal's structure and ground state.", "r²SCAN leaves the 4f electron of trivalent Ce at the Fermi level, which can make an insulator a metal. A partly filled 4f shell has several states in r²SCAN, and a calculation can end in one that is up to 0.1 eV per atom above the lowest."], "caution": "The crystal's structure or ground state is in some doubt; see the notes after the results.", "values": {"band_gap_eV": 0.93, "gap_type": "indirect", "valence_top_at": "near k = (0.19, 0, 0)", "conduction_bottom_at": "zone-boundary point k = (0, 1, 0)", "least_direct_gap_eV": 0.99, "least_direct_gap_at": "near k = (0, 1, 0.24)", "band_gap_with_spin_orbit_eV": 0.91}, "structure": {"cell": {"a": 4.13, "b": 13.932, "c": 13.795}, "sites": [["Ba", "4c", 0, 0.1088, 0.25], ["Ce", "8f", 0, 0.3674, 0.0571], ["Zn", "4c", 0, 0.8414, 0.25], ["P", "4a", 0, 0, 0], ["P", "4c", 0, 0.433, 0.25], ["P", "8f", 0, 0.2599, 0.6125]], "relaxed_in": "r²SCAN+rVV10", "starting_structure": "a calculated one from the Alexandria database"}, "ground_state": {"method": "r²SCAN+rVV10", "program": "dft", "energy_above_hull_meV_per_atom": 45, "band_gap_eV": 0.65, "magnetic_order": "none"}, "notes_on_the_results": {"notes": ["The gap with spin–orbit coupling is HSE06's, less the 0.02 eV that the coupling takes from the gap in r²SCAN on this structure.", "The remaining notes are on the crystal's structure and ground state.", "Its Ce comes out tetravalent, with no moment, which is doubtful in a compound without N, O, F or Cl: in our tests Ce was trivalent in all 30 such compounds that had a gap and a measured structure, though most of their formulas ask for that. So the real crystal, if it exists, may have moments on Ce, and then a narrower gap or none, whatever the method's usual error."]}, "run_times": {"this_property": ["HSE06 single point with band energies (16 atoms, 40 k-points, bands at 7 k-points): 5.1 min on 32 vCPUs (Intel Xeon).", "r²SCAN single point, 2 runs (16 atoms): 14 s (24 k-points) and 37 s (96 k-points) on 4 vCPUs (Intel Xeon).", "r²SCAN single point with band energies, 2 runs (16 atoms, 80 k-points): 18 s (bands at 19 k-points) and 42 s (bands at 85 k-points) on 16 vCPUs (Intel Xeon).", "r²SCAN single point with band energies (16 atoms, 80 k-points, bands at 7 k-points): 38 s on 4 vCPUs (Intel Xeon).", "r²SCAN+SOC single point with band energies (16 atoms, 48 k-points, with a search for the band edges over many further k-points): 34 s on 16 vCPUs (Intel Xeon).", "Together these used 3.2 vCPU-hours.", "Of these, the runs added for a study of the band edges with spin–orbit coupling (methods run: r²SCAN, r²SCAN+SOC) used 31 vCPU-minutes.", "A calculation may also rest on runs that weren't added for it."]}}